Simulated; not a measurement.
{"material": "monolayer SnS on Ir(111)", "family": "contacts to monolayer semiconductors", "design": {"channel": "SnS", "contact": "Ir", "face": null}, "system": "monolayer SnS on Ir(111)", "channel": "SnS", "contact": "Ir", "contact_structure": "fcc", "contact_face": "(111)", "method": "One unstrained sheet on a slab of the contact, relaxed in r²SCAN+rVV10 by our DFT code, with 0.1 eV of Gaussian smearing, from a structure that the learned potential PET-MAD had chosen and relaxed. The free sheet's HSE06 band edges, with spin–orbit shifts from r²SCAN in VASP, are placed by the electrostatic potential at the sheet's innermost atoms. The values are the cells' weighted mean.", "check_against_measurements": {"summary": "Against published spectra of 18 monolayers on clean conductors (such as those of Bruix et al.), hole barriers were 0.20 eV off (root mean square, and 0.64 at worst), and the change from one channel to another 0.13 eV off, while three monolayer transistors' electron barriers (Xing et al. and Liu et al.) were 0.16 to 0.63 eV under the calculated ones. The change from one contact to another is much less sure: in those spectra it was 0.23 eV off, no better than predicting no change (0.20), and in devices, mostly of thicker flakes that were calculated as one sheet, it was 0.34 eV off against 0.42, a gain that rests on one laboratory's series, with only 5 of 14 large calculated changes measured at half their size or more. One more measured contact gave no result, as its relaxation didn't settle. A later comparison, with one spectrum each of MoSSe, WSSe, PtTe₂, phosphorene, arsenene and PbI₂ (such as that of Sakano et al.), was worse: their hole barriers were 0.38 eV off (0.73 for phosphorene), and a change of channel 0.41 eV, against 0.73 for predicting none. Beyond those, only the dichalcogenides of Mo and W, PtSe₂, InSe and GaSe were compared. The other properties, the metallic compounds and most of the other contacts weren't.", "properties": {"electron barrier": {"bar": "missed, with an error of 0.23 eV in a change of contact in spectra, against 0.20 for predicting no change, though it met the bar in devices and, over all the spectra, for a change of channel", "least_change_taken_as_resolved": "0.45 eV"}, "hole barrier": {"bar": "missed, with an error of 0.23 eV in a change of contact in spectra, against 0.20 for predicting no change, though it met the bar in devices and, over all the spectra, for a change of channel", "least_change_taken_as_resolved": "0.45 eV"}}, "failed": {"a barrier's change between two contacts, against spectra": "an error in a change of 0.23 eV, against a bar of 0.40 and 0.20 for predicting no change, though it beat that against devices"}}, "limits": "This is an ideal, clean and static contact to an undoped sheet, unlike a metal that is evaporated straight onto one. The free sheet's edges are moved rigidly, which leaves out the contact's screening of the gap and the mixing of their states. Barriers read from transistors can be far lower. Only pure Fe, Co and Ni have spin, and no charge density wave is looked for, though a contact's free top layer can relax into one. The sheet can shift one thin slab's work function by up to about 0.3 eV.", "caution": "Some of these results are doubtful; see the notes after them.", "definitions": "The electron barrier is the sheet's conduction edge less the Fermi level, and the hole barrier the Fermi level less its valence edge. The spacing is between the two facing planes of atoms. The work of separation parts the two without letting either relax.", "free_sheet": {"structure": "puckered", "lattice_A": [3.959, 4.351], "ionisation_energy_eV": 5.134, "electron_affinity_eV": 2.996}, "values": {"electron_barrier_eV": 0.95, "hole_barrier_eV": 1.188, "work_function_of_slab_underside_eV": 5.615, "vacuum_level_change_on_adding_sheet_eV": -1.527, "rigid_work_of_separation_J_per_m2": 2.028, "spacing_between_outer_planes_A": 2.352}, "cells": [{"contact_thickness": "4 planes", "contact_strains": [0.02, -0.0046], "area_A2": 103.35, "weight": 0.5, "values": {"electron_barrier_eV": 0.959, "hole_barrier_eV": 1.179, "work_function_of_slab_underside_eV": 5.591, "vacuum_level_change_on_adding_sheet_eV": -1.489, "rigid_work_of_separation_J_per_m2": 1.963, "spacing_between_outer_planes_A": 2.354}, "largest_force_eV_per_A": 0.027, "structure_from_learned_potential": {"cell_A": [[3.959, 8.701, 0.0], [-7.919, 8.701, 0.0], [0.0, 0.0, 26.224]], "symbols": ["Sn", "Sn", "S", "S", "Sn", "Sn", "S", "S", "Sn", "Sn", "S", "S", "Sn", "Sn", "S", "S", "Sn", "Sn", "S", "S", "Sn", "Sn", "S", "S", "Ir", "Ir", "Ir", "Ir", "Ir", "Ir", "Ir", "Ir", "Ir", "Ir", "Ir", "Ir", "Ir", "Ir", "Ir", "Ir", "Ir", "Ir", "Ir", "Ir", "Ir", "Ir", "Ir", "Ir", "Ir", "Ir", "Ir", "Ir", "Ir", "Ir", "Ir", "Ir", "Ir", "Ir", "Ir", "Ir", "Ir", "Ir", "Ir", "Ir", "Ir", "Ir", "Ir", "Ir", "Ir", "Ir", "Ir", "Ir", "Ir", "Ir", "Ir", "Ir", "Ir", "Ir", "Ir", "Ir", "Ir", "Ir", "Ir", "Ir", "Ir", "Ir", "Ir", "Ir"], "positions_A": [[-7.919, 21.675, 15.804], [-5.72, 23.9, 18.914], [-7.684, 22.194, 18.302], [-5.731, 24.527, 16.452], [-7.511, 26.352, 16.127], [-5.56, 28.244, 19.118], [-7.635, 26.602, 18.691], [-5.512, 28.44, 16.569], [-8.098, 30.534, 15.703], [-5.713, 32.613, 18.595], [-7.685, 30.885, 18.17], [-5.608, 33.502, 16.09], [-3.876, 17.75, 16.129], [-1.771, 19.538, 19.069], [-3.71, 17.701, 18.741], [-1.863, 19.722, 16.515], [-3.807, 21.532, 15.774], [-1.845, 23.897, 18.694], [-3.768, 22.183, 18.311], [-1.871, 24.559, 16.134], [-3.773, 26.413, 15.981], [-1.711, 28.135, 19.224], [-3.668, 26.42, 18.744], [-1.685, 28.436, 16.701], [0.015, 0.039, 13.535], [1.969, 4.369, 13.59], [-0.264, 2.704, 13.508], [1.749, 7.077, 13.653], [-0.511, 5.466, 13.547], [-2.708, 3.813, 13.535], [1.47, 9.81, 13.552], [-0.743, 8.174, 13.525], [-2.966, 6.554, 13.505], [-1.006, 10.88, 13.516], [-3.23, 9.264, 13.562], [-5.47, 7.578, 13.649], [-1.251, 13.615, 13.541], [-3.443, 11.947, 13.5], [-5.691, 10.351, 13.516], [-3.711, 14.711, 13.526], [-3.052, 16.134, 11.334], [-5.032, 11.783, 11.334], [0.66, 1.45, 11.334], [2.64, 5.801, 11.334], [0.412, 4.169, 11.334], [-1.815, 2.538, 11.334], [2.392, 8.52, 11.334], [0.165, 6.888, 11.334], [-2.062, 5.257, 11.334], [-0.082, 9.608, 11.334], [-2.31, 7.976, 11.334], [-4.537, 6.345, 11.334], [-0.33, 12.327, 11.334], [-2.557, 10.695, 11.334], [-4.784, 9.064, 11.334], [-2.804, 13.414, 11.334], [-2.145, 14.865, 9.164], [-4.124, 10.514, 9.164], [-6.351, 8.882, 9.164], [-4.372, 13.233, 9.164], [1.32, 2.9, 9.164], [-0.907, 1.269, 9.164], [3.299, 7.251, 9.164], [1.072, 5.62, 9.164], [-1.155, 3.988, 9.164], [0.825, 8.339, 9.164], [-1.402, 6.707, 9.164], [-3.629, 5.076, 9.164], [0.577, 11.058, 9.164], [-1.65, 9.426, 9.164], [-3.877, 7.795, 9.164], [-1.897, 12.146, 9.164], [-1.237, 13.596, 7.0], [-3.217, 9.245, 7.0], [-5.444, 7.614, 7.0], [-3.464, 11.964, 7.0], [-5.692, 10.333, 7.0], [-7.919, 8.701, 7.0], [-3.712, 14.683, 7.0], [-5.939, 13.052, 7.0], [-0.248, 2.719, 7.0], [1.732, 7.07, 7.0], [-0.495, 5.438, 7.0], [-2.722, 3.807, 7.0], [1.485, 9.789, 7.0], [-0.742, 8.157, 7.0], [-2.97, 6.526, 7.0], [-0.99, 10.877, 7.0]]}, "structure_after_dft": {"cell_A": [[3.959, 8.701, 0.0], [-7.919, 8.701, 0.0], [0.0, 0.0, 26.224]], "symbols": ["Sn", "Sn", "S", "S", "Sn", "Sn", "S", "S", "Sn", "Sn", "S", "S", "Sn", "Sn", "S", "S", "Sn", "Sn", "S", "S", "Sn", "Sn", "S", "S", "Ir", "Ir", "Ir", "Ir", "Ir", "Ir", "Ir", "Ir", "Ir", "Ir", "Ir", "Ir", "Ir", "Ir", "Ir", "Ir", "Ir", "Ir", "Ir", "Ir", "Ir", "Ir", "Ir", "Ir", "Ir", "Ir", "Ir", "Ir", "Ir", "Ir", "Ir", "Ir", "Ir", "Ir", "Ir", "Ir", "Ir", "Ir", "Ir", "Ir", "Ir", "Ir", "Ir", "Ir", "Ir", "Ir", "Ir", "Ir", "Ir", "Ir", "Ir", "Ir", "Ir", "Ir", "Ir", "Ir", "Ir", "Ir", "Ir", "Ir", "Ir", "Ir", "Ir", "Ir"], "positions_A": [[-7.929, 21.585, 15.761], [-5.683, 23.827, 18.897], [-7.656, 22.146, 18.207], [-5.724, 24.546, 16.476], [-7.532, 26.354, 16.127], [-5.511, 28.149, 19.131], [-7.598, 26.532, 18.72], [-5.439, 28.328, 16.564], [-8.16, 30.568, 15.646], [-5.68, 32.551, 18.558], [-7.663, 30.847, 18.076], [-5.608, 33.494, 16.081], [-3.848, 17.73, 16.134], [-1.755, 19.435, 19.048], [-3.673, 17.586, 18.777], [-1.837, 19.58, 16.49], [-3.771, 21.479, 15.722], [-1.811, 23.839, 18.697], [-3.724, 22.14, 18.204], [-1.857, 24.569, 16.164], [-3.743, 26.366, 15.954], [-1.67, 27.997, 19.266], [-3.647, 26.323, 18.767], [-1.634, 28.345, 16.761], [0.011, 0.042, 13.532], [1.97, 4.378, 13.571], [-0.258, 2.703, 13.496], [1.756, 7.087, 13.602], [-0.511, 5.471, 13.534], [-2.703, 3.816, 13.53], [1.471, 9.802, 13.535], [-0.748, 8.173, 13.518], [-2.949, 6.553, 13.509], [-1.022, 10.87, 13.513], [-3.232, 9.258, 13.551], [-5.47, 7.584, 13.612], [-1.248, 13.61, 13.546], [-3.454, 11.941, 13.5], [-5.7, 10.343, 13.515], [-3.703, 14.717, 13.517], [-3.052, 16.134, 11.346], [-5.032, 11.783, 11.346], [0.66, 1.45, 11.346], [2.64, 5.801, 11.346], [0.412, 4.169, 11.346], [-1.815, 2.538, 11.346], [2.392, 8.52, 11.346], [0.165, 6.888, 11.346], [-2.062, 5.257, 11.346], [-0.082, 9.608, 11.346], [-2.31, 7.976, 11.346], [-4.537, 6.345, 11.346], [-0.33, 12.327, 11.346], [-2.557, 10.695, 11.346], [-4.784, 9.064, 11.346], [-2.804, 13.414, 11.346], [-2.145, 14.865, 9.163], [-4.124, 10.514, 9.163], [-6.351, 8.882, 9.163], [-4.372, 13.233, 9.163], [1.32, 2.9, 9.163], [-0.907, 1.269, 9.163], [3.299, 7.251, 9.163], [1.072, 5.62, 9.163], [-1.155, 3.988, 9.163], [0.825, 8.339, 9.163], [-1.402, 6.707, 9.163], [-3.629, 5.076, 9.163], [0.577, 11.058, 9.163], [-1.65, 9.426, 9.163], [-3.877, 7.795, 9.163], [-1.897, 12.146, 9.163], [-1.237, 13.596, 7.004], [-3.217, 9.245, 7.004], [-5.444, 7.614, 7.004], [-3.464, 11.964, 7.004], [-5.692, 10.333, 7.004], [-7.919, 8.701, 7.004], [-3.712, 14.683, 7.004], [-5.939, 13.052, 7.004], [-0.248, 2.719, 7.004], [1.732, 7.07, 7.004], [-0.495, 5.438, 7.004], [-2.722, 3.807, 7.004], [1.485, 9.789, 7.004], [-0.742, 8.157, 7.004], [-2.97, 6.526, 7.004], [-0.99, 10.877, 7.004]]}}, {"contact_thickness": "5 planes", "contact_strains": [0.02, -0.0046], "area_A2": 103.35, "weight": 0.5, "values": {"electron_barrier_eV": 0.94, "hole_barrier_eV": 1.198, "work_function_of_slab_underside_eV": 5.638, "vacuum_level_change_on_adding_sheet_eV": -1.566, "rigid_work_of_separation_J_per_m2": 2.092, "spacing_between_outer_planes_A": 2.349}, "largest_force_eV_per_A": 0.012, "structure_from_learned_potential": {"cell_A": [[3.959, 8.701, 0.0], [-7.919, 8.701, 0.0], [0.0, 0.0, 28.453]], "symbols": ["Sn", "Sn", "S", "S", "Sn", "Sn", "S", "S", "Sn", "Sn", "S", "S", "Sn", "Sn", "S", "S", "Sn", "Sn", "S", "S", "Sn", "Sn", "S", "S", "Ir", "Ir", "Ir", "Ir", "Ir", "Ir", "Ir", "Ir", "Ir", "Ir", "Ir", "Ir", "Ir", "Ir", "Ir", "Ir", "Ir", "Ir", "Ir", "Ir", "Ir", "Ir", "Ir", "Ir", "Ir", "Ir", "Ir", "Ir", "Ir", "Ir", "Ir", "Ir", "Ir", "Ir", "Ir", "Ir", "Ir", "Ir", "Ir", "Ir", "Ir", "Ir", "Ir", "Ir", "Ir", "Ir", "Ir", "Ir", "Ir", "Ir", "Ir", "Ir", "Ir", "Ir", "Ir", "Ir", "Ir", "Ir", "Ir", "Ir", "Ir", "Ir", "Ir", "Ir", "Ir", "Ir", "Ir", "Ir", "Ir", "Ir", "Ir", "Ir", "Ir", "Ir", "Ir", "Ir", "Ir", "Ir", "Ir", "Ir"], "positions_A": [[-9.901, 17.324, 18.027], [-7.699, 19.549, 21.133], [-9.659, 17.839, 20.522], [-7.713, 20.178, 18.671], [-9.49, 22.006, 18.347], [-7.534, 23.884, 21.342], [-9.613, 22.249, 20.913], [-7.48, 24.08, 18.793], [-10.076, 26.182, 17.926], [-7.692, 28.256, 20.815], [-9.662, 26.523, 20.391], [-7.581, 29.149, 18.311], [-5.85, 13.399, 18.351], [-3.75, 15.183, 21.29], [-5.682, 13.339, 20.965], [-3.844, 15.364, 18.735], [-5.79, 17.179, 17.995], [-3.826, 19.542, 20.91], [-5.75, 17.829, 20.528], [-3.846, 20.201, 18.352], [-5.747, 22.057, 18.204], [-3.686, 23.769, 21.453], [-5.644, 22.054, 20.968], [-3.659, 24.074, 18.931], [-0.01, 0.016, 15.813], [1.996, 4.388, 15.758], [-0.229, 2.723, 15.876], [1.718, 7.055, 15.73], [-0.509, 5.457, 15.776], [-2.719, 3.823, 15.747], [1.47, 9.814, 15.768], [-0.728, 8.162, 15.759], [-2.984, 6.528, 15.738], [-0.985, 10.903, 15.729], [-3.23, 9.261, 15.764], [-5.422, 7.596, 15.722], [-1.249, 13.612, 15.783], [-3.49, 11.925, 15.87], [-5.689, 10.357, 15.749], [-3.71, 14.7, 15.739], [-3.052, 16.134, 13.572], [-5.032, 11.783, 13.572], [0.66, 1.45, 13.572], [2.64, 5.801, 13.572], [0.412, 4.169, 13.572], [-1.815, 2.538, 13.572], [2.392, 8.52, 13.572], [0.165, 6.888, 13.572], [-2.062, 5.257, 13.572], [-0.082, 9.608, 13.572], [-2.31, 7.976, 13.572], [-4.537, 6.345, 13.572], [-0.33, 12.327, 13.572], [-2.557, 10.695, 13.572], [-4.784, 9.064, 13.572], [-2.804, 13.414, 13.572], [-2.145, 14.865, 11.366], [-4.124, 10.514, 11.366], [-6.351, 8.882, 11.366], [-4.372, 13.233, 11.366], [1.32, 2.9, 11.366], [-0.907, 1.269, 11.366], [3.299, 7.251, 11.366], [1.072, 5.62, 11.366], [-1.155, 3.988, 11.366], [0.825, 8.339, 11.366], [-1.402, 6.707, 11.366], [-3.629, 5.076, 11.366], [0.577, 11.058, 11.366], [-1.65, 9.426, 11.366], [-3.877, 7.795, 11.366], [-1.897, 12.146, 11.366], [-1.237, 13.596, 9.155], [-3.217, 9.245, 9.155], [-5.444, 7.614, 9.155], [-3.464, 11.964, 9.155], [-5.692, 10.333, 9.155], [-7.919, 8.701, 9.155], [-3.712, 14.683, 9.155], [-5.939, 13.052, 9.155], [-0.248, 2.719, 9.155], [1.732, 7.07, 9.155], [-0.495, 5.438, 9.155], [-2.722, 3.807, 9.155], [1.485, 9.789, 9.155], [-0.742, 8.157, 9.155], [-2.97, 6.526, 9.155], [-0.99, 10.877, 9.155], [-0.33, 12.327, 7.0], [-2.31, 7.976, 7.0], [-4.537, 6.345, 7.0], [-2.557, 10.695, 7.0], [-4.784, 9.064, 7.0], [-3.052, 16.134, 7.0], [-2.804, 13.414, 7.0], [-5.032, 11.783, 7.0], [0.66, 1.45, 7.0], [2.64, 5.801, 7.0], [0.412, 4.169, 7.0], [-1.815, 2.538, 7.0], [2.392, 8.52, 7.0], [0.165, 6.888, 7.0], [-2.062, 5.257, 7.0], [-0.082, 9.608, 7.0]]}, "structure_after_dft": {"cell_A": [[3.959, 8.701, 0.0], [-7.919, 8.701, 0.0], [0.0, 0.0, 28.453]], "symbols": ["Sn", "Sn", "S", "S", "Sn", "Sn", "S", "S", "Sn", "Sn", "S", "S", "Sn", "Sn", "S", "S", "Sn", "Sn", "S", "S", "Sn", "Sn", "S", "S", "Ir", "Ir", "Ir", "Ir", "Ir", "Ir", "Ir", "Ir", "Ir", "Ir", "Ir", "Ir", "Ir", "Ir", "Ir", "Ir", "Ir", "Ir", "Ir", "Ir", "Ir", "Ir", "Ir", "Ir", "Ir", "Ir", "Ir", "Ir", "Ir", "Ir", "Ir", "Ir", "Ir", "Ir", "Ir", "Ir", "Ir", "Ir", "Ir", "Ir", "Ir", "Ir", "Ir", "Ir", "Ir", "Ir", "Ir", "Ir", "Ir", "Ir", "Ir", "Ir", "Ir", "Ir", "Ir", "Ir", "Ir", "Ir", "Ir", "Ir", "Ir", "Ir", "Ir", "Ir", "Ir", "Ir", "Ir", "Ir", "Ir", "Ir", "Ir", "Ir", "Ir", "Ir", "Ir", "Ir", "Ir", "Ir", "Ir", "Ir"], "positions_A": [[-9.923, 17.207, 17.967], [-7.688, 19.46, 21.101], [-9.648, 17.766, 20.406], [-7.747, 20.192, 18.687], [-9.532, 22.024, 18.345], [-7.499, 23.77, 21.37], [-9.593, 22.174, 20.943], [-7.421, 23.958, 18.804], [-10.141, 26.225, 17.851], [-7.664, 28.185, 20.742], [-9.653, 26.483, 20.272], [-7.602, 29.16, 18.282], [-5.842, 13.393, 18.346], [-3.752, 15.069, 21.266], [-5.666, 13.213, 20.988], [-3.824, 15.211, 18.709], [-5.763, 17.13, 17.927], [-3.812, 19.477, 20.886], [-5.723, 17.777, 20.402], [-3.858, 20.227, 18.355], [-5.748, 22.005, 18.172], [-3.67, 23.606, 21.493], [-5.652, 21.933, 20.996], [-3.637, 23.963, 18.995], [-0.013, 0.024, 15.781], [1.99, 4.394, 15.749], [-0.227, 2.736, 15.825], [1.728, 7.059, 15.712], [-0.512, 5.451, 15.748], [-2.723, 3.828, 15.732], [1.468, 9.823, 15.752], [-0.725, 8.163, 15.736], [-3.001, 6.515, 15.724], [-0.969, 10.904, 15.73], [-3.228, 9.256, 15.764], [-5.431, 7.592, 15.714], [-1.256, 13.608, 15.767], [-3.488, 11.933, 15.833], [-5.683, 10.364, 15.733], [-3.72, 14.69, 15.732], [-3.052, 16.134, 13.572], [-5.032, 11.783, 13.572], [0.66, 1.45, 13.572], [2.64, 5.801, 13.572], [0.412, 4.169, 13.572], [-1.815, 2.538, 13.572], [2.392, 8.52, 13.572], [0.165, 6.888, 13.572], [-2.062, 5.257, 13.572], [-0.082, 9.608, 13.572], [-2.31, 7.976, 13.572], [-4.537, 6.345, 13.572], [-0.33, 12.327, 13.572], [-2.557, 10.695, 13.572], [-4.784, 9.064, 13.572], [-2.804, 13.414, 13.572], [-2.145, 14.865, 11.367], [-4.124, 10.514, 11.367], [-6.351, 8.882, 11.367], [-4.372, 13.233, 11.367], [1.32, 2.9, 11.367], [-0.907, 1.269, 11.367], [3.299, 7.251, 11.367], [1.072, 5.62, 11.367], [-1.155, 3.988, 11.367], [0.825, 8.339, 11.367], [-1.402, 6.707, 11.367], [-3.629, 5.076, 11.367], [0.577, 11.058, 11.367], [-1.65, 9.426, 11.367], [-3.877, 7.795, 11.367], [-1.897, 12.146, 11.367], [-1.237, 13.596, 9.169], [-3.217, 9.245, 9.169], [-5.444, 7.614, 9.169], [-3.464, 11.964, 9.169], [-5.692, 10.333, 9.169], [-7.919, 8.701, 9.169], [-3.712, 14.683, 9.169], [-5.939, 13.052, 9.169], [-0.248, 2.719, 9.169], [1.732, 7.07, 9.169], [-0.495, 5.438, 9.169], [-2.722, 3.807, 9.169], [1.485, 9.789, 9.169], [-0.742, 8.157, 9.169], [-2.97, 6.526, 9.169], [-0.99, 10.877, 9.169], [-0.33, 12.327, 7.013], [-2.31, 7.976, 7.013], [-4.537, 6.345, 7.013], [-2.557, 10.695, 7.013], [-4.784, 9.064, 7.013], [-3.052, 16.134, 7.013], [-2.804, 13.414, 7.013], [-5.032, 11.783, 7.013], [0.66, 1.45, 7.013], [2.64, 5.801, 7.013], [0.412, 4.169, 7.013], [-1.815, 2.538, 7.013], [2.392, 8.52, 7.013], [0.165, 6.888, 7.013], [-2.062, 5.257, 7.013], [-0.082, 9.608, 7.013]]}}], "notes_on_the_results": {"notes": ["a bond in the sheet has changed by over 10%, so the barriers only say where the free sheet's edges would lie"]}, "run_times": ["starting structure from the learned potential PET-MAD, 2 runs (88 to 104 atoms): 94 to 104 s each on 16 vCPUs (AMD EPYC).", "r²SCAN+rVV10 relaxation in our DFT code (88 atoms): 511 s on 16 vCPUs (AMD EPYC).", "r²SCAN+rVV10 single point in our DFT code, 2 runs (88 to 104 atoms): 119 to 147 s each on 60 vCPUs (AMD EPYC, Intel Xeon).", "r²SCAN+rVV10 single points on the whole and its two parts in our DFT code (88 atoms): 1,117 s on 16 vCPUs (Intel Xeon).", "r²SCAN+rVV10 relaxation in our DFT code (104 atoms): 399 s on 60 vCPUs (AMD EPYC).", "r²SCAN+rVV10 single points on the whole and its two parts in our DFT code (104 atoms): 118 s on 60 vCPUs (AMD EPYC)."]}